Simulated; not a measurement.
{"formula": "GeP2Se6", "space_group": "R3", "property": "lattice thermal conductivity", "of": {"temperature_K": 600}, "method": {"name": "the phonons' Boltzmann equation with three-phonon, four-phonon and isotope scattering, and wave-like tunnelling between branches, on forces from r²SCAN+rVV10", "program": "The DFT code, phono3py 4.13 and FourPhonon 1.3, with our own scripts for the force constants", "known_error": "In our test of r²SCAN+rVV10 near 300 K on 14 crystals of layers or chains, and none of molecules, it was typically a factor of 1.4 from the measured value, and mostly too high."}, "notes": ["The crystal is taken as perfectly ordered, and any mixing of its elements on one kind of site, as in a solid solution, would usually lower the conductivity, and greatly if their masses differ widely.", "The conductivity is a mean over directions, for the perfect lattice as it is at 0 K, whether or not that survives to this temperature.", "The force constants were fitted to the forces in 158 randomly displaced supercells, with Born charges found by perturbation theory with r²SCAN.", "Across weak bonds the value is the least sure: in three layered crystals, other random supercells moved it by 11 to 24%, and the ratio of the best direction to the worst by up to 37%.", "The strongest bonds set the cubic forces' share, which says little of a loosely held atom.", "The carriers' medians are weighted by the heat that each mode carries, and that of the free path needn't be the product of the other two. These medians follow whichever modes still carry the heat, so more scattering can raise them.", "The carriers' speed along a direction is only its part that way, and the figures that name no direction are of the mean.", "Branches are counted from the lowest at each wavevector.", "The phonons' mesh has 1,089 wavevectors, and a listed mode's share of the heat is that of all its equivalent wavevectors together. The modes nearest Γ also stand for the longer waves that the mesh misses, so their shares, and those of the lowest frequencies, depend on the mesh.", "Tunnelling between branches is in the conductivity, and is left out of the shares of the heat and of the medians.", "An element's sites are numbered in the order in which the structure lists them.", "Wavevectors q are in the reciprocal axes of the conventional cell."], "caution": "The crystal's structure or ground state is in some doubt; see the notes after the results.", "structure": {"cell": {"a": 6.245, "c": 19.825}, "sites": [["Ge", "3a", 0, 0, 0], ["P", "3a", 0, 0, 0.2759], ["P", "3a", 0, 0, 0.3878], ["Se", "9b", 0.0048, 0.3181, 0.084], ["Se", "9b", 0.005, 0.6907, 0.9147]], "relaxed_in": "r²SCAN+rVV10", "starting_structure": "a calculated one from the Alexandria database"}, "values": {"conductivity_W_per_m_K": 1.3, "conductivity_by_axis_W_per_m_K": {"a": 1.8, "b": 1.8, "c": 0.5}, "isotopically_pure_conductivity_W_per_m_K": 1.4, "conductivity_in_100_nm_grains_W_per_m_K": 1.0, "conductivity_by_axis_within_one_100_nm_grain_W_per_m_K": {"a": 1.4, "b": 1.4, "c": 0.37}, "frequency_below_which_heat_is_carried_in_100_nm_grains_cm-1": {"50%": 39, "90%": 70}, "percent_of_heat_by_the_lowest_three_branches_in_100_nm_grains": 87, "lattice_thermal_diffusivity_mm2_per_s": 0.83, "isochoric_heat_capacity_MJ_per_m3_K": 1.63, "heat_carriers": {"median_free_path_nm": 24, "median_speed_km_per_s": 2.0, "median_lifetime_ps": 9.3, "percent_of_heat_capacity_that_carries_half_the_heat": 0.73}, "heat_carriers_along_the_best_direction": {"median_speed_km_per_s": 1.8, "median_lifetime_ps": 9.0, "percent_of_heat_capacity_that_carries_half_the_heat": 0.49}, "heat_carriers_along_the_worst_direction": {"median_speed_km_per_s": 1.3, "median_lifetime_ps": 14, "percent_of_heat_capacity_that_carries_half_the_heat": 0.17}, "frequency_below_which_heat_is_carried_cm-1": {"50%": 33, "90%": 63}, "percent_of_heat_by_frequency_cm-1": {"0 to 20": 17, "20 to 30": 29, "30 to 40": 17, "40 to 50": 17, "50 to 60": 7, "60 to 70": 5, "70 to 80": 1, "80 to 90": 1, "90 to 100": 1, "over 100": 4}, "percent_of_heat_by_branch": {"1": 22, "2": 28, "3": 40, "4": 1, "5": 1, "6": 1, "7 to 27": 6}, "modes_that_carry_the_most_heat": [{"branch": 3, "at": "q = (1/11, 0, 0)", "equivalent_wavevectors": 6, "frequency_cm-1": 23, "speed_km_per_s": 4.0, "lifetime_ps": 27, "percent_of_heat": 6.3}, {"branch": 3, "at": "q = (0, 1/11, 1/3)", "equivalent_wavevectors": 6, "frequency_cm-1": 25, "speed_km_per_s": 3.7, "lifetime_ps": 22, "percent_of_heat": 4.2}, {"branch": 3, "at": "q = (1/11, 0, 1/3)", "equivalent_wavevectors": 6, "frequency_cm-1": 24, "speed_km_per_s": 3.7, "lifetime_ps": 22, "percent_of_heat": 4.0}, {"branch": 2, "at": "q = (1/11, 0, 0)", "equivalent_wavevectors": 6, "frequency_cm-1": 14, "speed_km_per_s": 2.4, "lifetime_ps": 36, "percent_of_heat": 3.2}, {"branch": 3, "at": "q = (1/11, 1/11, 0)", "equivalent_wavevectors": 6, "frequency_cm-1": 39, "speed_km_per_s": 3.6, "lifetime_ps": 14, "percent_of_heat": 2.1}, {"branch": 3, "at": "q = (1/11, 1/11, 1/3)", "equivalent_wavevectors": 6, "frequency_cm-1": 39, "speed_km_per_s": 3.5, "lifetime_ps": 13, "percent_of_heat": 1.8}, {"branch": 1, "at": "q = (1/11, 0, 1/3)", "equivalent_wavevectors": 6, "frequency_cm-1": 15, "speed_km_per_s": 2.0, "lifetime_ps": 31, "percent_of_heat": 1.7}, {"branch": 1, "at": "q = (0, 1/11, 1/3)", "equivalent_wavevectors": 6, "frequency_cm-1": 15, "speed_km_per_s": 2.0, "lifetime_ps": 30, "percent_of_heat": 1.6}], "heat_capacity_weighted_anharmonic_linewidth_percent_of_frequency": 3.9, "cubic_forces_at_classical_thermal_displacements_percent_of_harmonic": 25, "four_phonon_percent_of_heat_carrying_phonons_scattering": 11, "tunnelling_percent_of_conductivity": 9}, "ground_state": {"method": "r²SCAN+rVV10", "program": "dft", "energy_above_hull_meV_per_atom": 5, "magnetic_order": "none"}, "notes_on_the_results": {"notes": ["The conductivity would be 12% higher without four-phonon scattering, and 1% lower in the relaxation-time approximation.", "Our own correction for the longest sound waves, which phono3py's mesh samples poorly, gives 11% of the conductivity.", "The grains' walls are taken to scatter every phonon. The conductivity in grains includes 0.12 W/(m K) of tunnelling, which was calculated again with the walls' scattering added to the modes' widths. The values by axis within one grain include tunnelling.", "Tunnelling isn't calculated again for the mean values without four-phonon scattering and with one isotope of each element, but is held at 0.12 W/(m K).", "By the fitted force constants, the lowest optical mode at Γ is 60 cm⁻¹, with 97% of its kinetic energy on Se (52% on Se1 and 45% on Se2); and the lowest mode of the waves that double the cell, at q = (0, 0, 3/2), is 23 cm⁻¹, moving the atoms mostly perpendicular to c, with 76% of its kinetic energy on Se (39% on Se1 and 36% on Se2), 14% on Ge and 10% on P. Under 40 cm⁻¹ the fit can be off by tens of cm⁻¹, and can hide a weak instability. A mode can be low because its atoms are heavy, so these shares needn't show which atom is held most loosely.", "A separate calculation of its harmonic spectrum, by frozen waves, found no imaginary mode at its own wavevectors.", "The remaining notes are on the crystal's structure and ground state.", "At its size, the gap in r²SCAN+rVV10 is typically 20 to 40% too narrow, by our tests, and can be under half the real one."]}, "run_times": {"this_property": ["Drawing of randomly displaced supercells: 2 s on 4 vCPUs (AMD EPYC).", "r²SCAN+rVV10 single point, 156 runs: from 6 s (27 atoms, 12 k-points) to 25 s (45 atoms, 18 k-points) on 16 vCPUs, summing to 31 min.", "r²SCAN+rVV10 single point, 6 runs (27 atoms, 9 k-points): 21 to 30 s each on 4 vCPUs (AMD EPYC), summing to 2.7 min.", "r²SCAN DFPT permittivity and Born charges with their ground state (9 atoms, 196 k-points, further k-points of its own for the field's response): 92 s on 16 vCPUs (AMD EPYC).", "phono3py and FourPhonon, phonon Boltzmann transport with three-phonon scattering and randomly sampled four-phonon processes, after a fit of force constants to given forces (9 atoms, 1,089 three-phonon q-points): 3.5 min on 16 vCPUs (AMD EPYC).", "Together these used 9.9 vCPU-hours."]}}